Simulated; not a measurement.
{"formula": "K3CaPu2O9", "space_group": "P-3m1", "property": "band gap", "method": {"name": "HSE06, without phonons or spin–orbit coupling", "program": "dft", "known_error": "We have no test on such magnets, and in our tests on four magnetic dioxides of actinides HSE06 missed the measured gap by 0.3 eV on average."}, "notes": ["The least direct gap is taken within one spin.", "Spin–orbit coupling, which is left out, splits a partly filled f shell, and may change this gap markedly.", "The remaining notes are on the crystal's structure and ground state.", "A partly filled 5f shell has several states in r²SCAN, and a calculation can end in one that is up to 0.1 eV per atom above the lowest, with another gap and another ranking of the magnetic orders.", "r²SCAN puts the filled 5f levels of plutonium too high and the empty ones too low, so the real gap may be much wider than r²SCAN's, as it was by 1.5 to 2 eV in our tests of three dioxides.", "r²SCAN can choose the wrong magnetic order, or give one to a crystal that really has none."], "caution": "The crystal's structure or ground state is in some doubt; see the notes after the results.", "values": {"band_gap_eV": 2.34, "gap_type": "indirect", "valence_top_at": "M", "conduction_bottom_at": "Γ", "least_direct_gap_eV": 2.49, "least_direct_gap_at": "M", "band_gap_with_spin_orbit_eV": null}, "structure": {"cell": {"a": 6.015, "c": 7.385}, "sites": [["K", "1a", 0, 0, 0], ["K", "2d", "1/3", "2/3", 0.3419], ["Ca", "1b", 0, 0, 0.5], ["Pu", "2d", "1/3", "2/3", 0.835], ["O", "3e", 0.5, 0, 0], ["O", "6i", 0.1791, 0.8209, 0.6844]], "relaxed_in": "r²SCAN", "starting_structure": "a calculated one from the Alexandria database"}, "ground_state": {"method": "r²SCAN", "program": "dft", "energy_above_hull_meV_per_atom": 24, "band_gap_eV": 0.58, "band_gap_with_spin_orbit_eV": 0.46, "magnetic_order": "ferrimagnetic"}, "notes_on_the_results": {"notes": ["Both edges belong to the majority spin.", "HSE06 with spin–orbit coupling isn't set up here for magnets. The change that the coupling makes in r²SCAN would leave a gap of 2.22 eV, but what it does to this partly filled shell there needn't hold in HSE06.", "The remaining notes are on the crystal's structure and ground state.", "The ground state's moments on plutonium are the spins alone, without the orbital moments that spin–orbit coupling brings. The real moments on plutonium, and their order, may be quite different, or they may vanish.", "A distortion to a lower symmetry strains the crystal by up to 0.3% and shifts atoms by up to 0.09 Å, which is averaged out in the structure that is given."]}, "run_times": {"this_property": ["HSE06 single point with band energies (15 atoms, 36 k-points, bands at 4 k-points, spin-polarised): 10 min on 16 vCPUs (Intel Xeon).", "PBEsol+U single point, 2 runs (15 atoms, 16 k-points, spin-polarised): 24 to 32 s each on 4 vCPUs (Intel Xeon).", "PBEsol+U search for the lowest filling of the orbitals (15 atoms, 16 k-points, spin-polarised, light settings): 2.3 min on 4 vCPUs (Intel Xeon).", "HSE06 single point (15 atoms, 36 k-points, spin-polarised): 4.2 min on 16 vCPUs (Intel Xeon).", "Together these used 4.1 vCPU-hours."]}}